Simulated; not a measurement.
{"formula": "AgPbMn2Cl8", "space_group": "P-1", "property": "band gap", "method": {"name": "HSE06, without phonons or spin–orbit coupling", "program": "dft", "known_error": "In our tests HSE06 and r²SCAN disagreed on which magnets are half-metals, as on Co₂MnSi and Co₂FeSi, and we have no test of one spin's gap against measurement."}, "notes": ["HSE06 exaggerates a metal's splitting of the spins, and can make a half-metal of one that really has no such gap, or no moments.", "The calculation keeps the crystal's symmetry, so it could miss a gap that needs orbitals or charges to order, or atoms to pair.", "The remaining notes are on the crystal's structure and ground state.", "r²SCAN+U+rVV10 can choose the wrong magnetic order, or give one to a crystal that really has none."], "caution": "The crystal's structure or ground state is in some doubt; see the notes after the results.", "structure": {"cell": {"a": 6.013, "b": 6.35, "c": 7.649, "alpha": 89.84, "beta": 90.02, "gamma": 88.74}, "sites": [["Ag", "1a", 0, 0, 0], ["Pb", "1b", 0, 0, 0.5], ["Mn", "2i", 0.4996, 0.4999, 0.2397], ["Cl", "2i", 0.2608, 0.8209, 0.2297], ["Cl", "2i", 0.2635, 0.8212, 0.7686], ["Cl", "2i", 0.2782, 0.3615, 0.5], ["Cl", "2i", 0.2696, 0.3458, 0.9995]], "relaxed_in": "r²SCAN+U+rVV10 (U = 1.7 eV on Mn)", "starting_structure": "a calculated one from the Alexandria database"}, "values": {"band_gap_eV": 0.0, "gap_of_one_spin_eV": 4.72, "sizes_of_the_largest_moments_within_atomic_spheres_μB": {"Mn": 4.36, "Ag": 0.2}}, "ground_state": {"method": "r²SCAN+U+rVV10", "program": "dft", "energy_above_hull_meV_per_atom": 48, "band_gap_eV": 0.0, "band_gap_with_spin_orbit_eV": 0.0, "magnetic_order": "ferromagnetic"}, "notes_on_the_results": {"notes": ["It is a half-metal in HSE06: the minority spin has a gap of 4.72 eV, with the Fermi level about 0.5 eV above the gap's lower edge.", "In r²SCAN+U+rVV10 it is a half-metal too.", "The remaining notes are on the crystal's structure and ground state.", "The crystal's relaxation moved far from the starting structure.", "The crystal's structure is within 0.1 Å of space group P2/m.", "The ground state's Fermi level lies about 0.3 eV below a gap of about 3.3 eV, with 1 hole between them for every 12 atoms.", "The crystal comes out as a metal with its U, which suits insulators: a U favours moments, and an order of charges or orbitals that would open a gap can be missed."]}, "run_times": {"this_property": ["HSE06 single point with band energies, 2 runs (12 atoms, 60 k-points, bands at 15 k-points, spin-polarised): 38 to 68 s each on 32 vCPUs.", "PBEsol+U single point, 2 runs (12 atoms, 8 k-points, spin-polarised): 8 to 9 s each on 4 vCPUs (Intel Xeon).", "PBEsol+U search for the lowest filling of the orbitals (12 atoms, 8 k-points, spin-polarised, light settings): 10 s on 4 vCPUs (Intel Xeon).", "Together these used 58 vCPU-minutes."]}}